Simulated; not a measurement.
{"formula": "In3AlO6", "space_group": "R-3", "property": "point defect", "of": {"defect": "In on Al's site", "site": ["Al", "3b", 0, 0, 0.5]}, "method": {"name": "HSE06 supercell at one k-point, with the atoms held where r²SCAN left them after a search in PBEsol, and corrected for its size", "program": "VASP 6.6.1, with our DFT code for the band gap and the permittivities, and pydefect 0.10.1 for the correction"}, "notes": ["An electron that might trap itself beside it wasn't sought.", "The remaining notes are on the crystal's structure and ground state.", "The gap of an oxide of Zn, Cd, In or tetravalent Sn in r²SCAN is often half the real one."], "caution": "Some of these results are doubtful; see the notes after them.", "structure": {"cell": {"a": 8.851, "c": 10.459}, "sites": [["In", "18f", 0.0422, 0.267, 0.2066], ["Al", "3a", 0, 0, 0], ["Al", "3b", 0, 0, 0.5], ["O", "18f", 0.0246, 0.1979, 0.4031], ["O", "18f", 0.0265, 0.1829, 0.8877]], "relaxed_in": "r²SCAN", "starting_structure": "a calculated one from the Alexandria database"}, "values": {"stable_charges": null, "transition_levels": null}, "ground_state": {"method": "r²SCAN", "program": "our DFT code", "energy_above_hull_meV_per_atom": 25, "magnetic_order": "none"}, "notes_on_the_results": {"notes": ["Charges from +2 to −2 were calculated, in a supercell of 80 atoms whose images lie 10.5 Å apart. There, at one mean-value k-point, away from Γ, VASP relaxed 16 defect structures with PBEsol, and then, with r²SCAN, the best at each charge that the defect held. A relaxation stops, often at its first step in the second functional, once it is predicted to gain under 4 meV more in the first or 8 meV in the second, and that gain is counted. One that runs out of steps may have up to 50 meV left. The size correction (after Kumagai and Oba) uses a static permittivity of 10.0 to 11.1 by axis. Of two sites it is on the one that is lowest at a charge of 0, by 0.68 eV in PBEsol. Its other charges were started only there, and on another site its levels may differ.", "VASP then ran HSE06 on two of the defect's structures and on the perfect cell, with the atoms held. Those are the states that were stable in r²SCAN or might become so, and the hybrid hasn't tested any other charge. The valence-band top is the perfect cell's highest level, moved by r²SCAN's step from its k-point to the true top, and the gap of 3.3 eV is HSE06's by our DFT code.", "Its levels in HSE06 aren't settled, since the study in r²SCAN, with self-interaction taken out, traps a hole on it, and the hybrid binds it less than that study does, and by under 0.6 eV if at all, on a structure from that study.", "Counting from the valence-band top, the study from r²SCAN's energies, in the same gap, has (+1/0) at 0.43 eV. That study's energy at a charge of +1 isn't plain r²SCAN's, whose self-interaction tends to spread a carrier. The trapped hole's energy is taken from its orbital, as calculated in the same structure without that carrier. Not all of that study's levels are settled.", "These further numbers aren't settled. By HSE06's own states, at +1 and 0, (+1/0) lies 0.17 eV above the valence-band top. The energy of so spread a hole depends on the cell. At its one k-point, the perfect crystal's highest filled level lies 0.02 eV below the valence-band top, and the hole gains up to 0.14 eV by exchange with itself."], "on_the_method": {"known_error": "This sort of defect wasn't checked systematically, but donors' levels deeper than 0.1 eV were 0.3 eV from measured ones on average, and anion vacancies' 0.5 eV."}}, "run_times": {"this_property": ["Our DFT code, r²SCAN single point (20 atoms, 54 k-points): 8 s on 4 vCPUs (AMD EPYC).", "Our DFT code, HSE06 single point with band energies (20 atoms, 54 k-points, bands at 2 k-points): 81 s on 16 vCPUs (AMD EPYC).", "Our DFT code, r²SCAN single point with band energies (20 atoms, 81 k-points, bands at 4 k-points): 9 s on 4 vCPUs (AMD EPYC).", "Our DFT code, r²SCAN DFPT Γ-point phonons, permittivity and Born charges with their ground state (20 atoms, 81 k-points, further k-points of its own for the field's response): 68 s on 16 vCPUs (AMD EPYC).", "pydefect, finite-size charge corrections, 17 runs: 2 to 3 s each on 4 vCPUs, summing to 38 s.", "Its runs, timed or not, include those on the perfect crystal, and the semilocal search for the defect's structures."]}}